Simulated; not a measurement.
{"fragment": "HCOOH", "formula": "CH2O2", "covered_by": "tmm*, 3 in the cell, or 2.2 a nm²", "abbreviations": {"tmm": "trimethylenemethane, C4H6"}, "face": "Ru(10-15)", "about": "Part of a network of reactions for the thermal atomic layer deposition of Ru on itself. The slab was cut from the crystal at rev-vdW-DF2's lattice (a = 2.711, c = 4.276 Å), and is 7.2 Å thick, with its lowest 50% of atoms held. It has narrow (0001) terraces, between steps of both close-packed sorts. In rev-vdW-DF2's tests of this slab with Cl, CO and an adatom, a finer k-mesh than the energies' moved an energy of adsorption by up to 0.01 eV (0.6%), a wider cell (where the site was the same) by 0.01 eV (0.6%), and more held layers by 0.13 eV (7.0%), where the percentages are of those energies' mean size.", "method": "Plane-wave PAW DFT in our DFT code. rev-vdW-DF2 made the structures and vibrations, from starts that learned potentials proposed, and r²SCAN+rVV10, optB88-vdW and RPBE are single points on those structures. optB88-vdW is close kin to rev-vdW-DF2, so their agreement shows little. RPBE has no dispersion, so it binds large fragments too weakly, to the slab and to each other. A star marks what is adsorbed. Energies are electronic, with no zero-point energy unless they say so. PET-MAD ran with D3 dispersion. The slab is Ru80, with its lowest 40 atoms held, in a cell of 1.35 nm² by 25 Å, with a dipole correction. Its k-mesh is 2×2 shifted for structures and 3×3 for energies, which are extrapolated from a Gaussian smearing of 0.2 eV. Each energy had a search for lower electronic states. rev-vdW-DF2's also tested for a magnet, and the other methods have spin only where it found one. In a bond or a structure the slab's atoms are marked (s) and the layer's (l), and z is from the slab's highest atom under the layer alone. Atoms count as bonded within 1.22 times the sum of their covalent radii plus 0.1 Å, and hollows of different stacking aren't told apart. Wavenumbers are with the slab held still, so by the reduced mass the stretch of a bond to one of its atoms is too low, by up to about half where that atom is much the lighter. The layer is held still too, so the stretch of a heavy atom's bond to one of its light atoms can be several times too low. The layer's copies are spectators, and whatever the equation names is added to them. Every structure has that same count, which stay whole on the slab but are arranged anew, and its energy is taken against the layer alone, as its own search arranged it, which needn't be the lowest way. What is added can squeeze the spectators into the rest of a small cell, which can cost more than on a wide face at this coverage. Only a metal atom that is added, bare or in a complex, may bond to spectators, and not if one of its ligands is their like. Any other bond to one counts as another species, and so as another step. Whether such a layer would form, or last at a process's temperature, isn't tested here.", "the_layer_alone_in_rev-vdW-DF2": {"copies_by_their_bonds": {"C to 1 Ru (×4)": 2, "C to 1 Ru (×3)": 1}}, "known_errors": ["Against 9 binding energies of H, O and small molecules on Ru, Rh and Ir, derived from measurements, the mean absolute error was 0.33 eV (29% of the mean size) in rev-vdW-DF2, 0.49 (43%) in r²SCAN+rVV10, 0.33 (29%) in optB88-vdW and 0.29 (25%) in RPBE. In rev-vdW-DF2, all of them were too strong. RPBE's error is mostly that of NH₃ and two alkanes, which it binds too weakly or not at all. In rev-vdW-DF2, 7 differences between them of over 0.2 eV (0.61 on average) were 25% off, and 100% had the right sign. So rev-vdW-DF2 missed our pass mark (0.2 eV and 25%, with differences under 50% off and 85% right in sign). Trends between faces are barely tested. No measured case had a halogen, a precursor or a large ligand, or was on Mo or a compound.", "That check is of clean faces. Among spectators only two values were checked, water's binding among O on Ru and CO's barrier to burning among O on Rh (with 0.44 of a layer, against the measured 0.5), and the mean absolute error was 0.18 eV (20% of the mean size) in rev-vdW-DF2, 0.33 (37%) in r²SCAN+rVV10, 0.18 (21%) in optB88-vdW and 0.27 (30%) in RPBE. These are too few for a pass.", "A lower arrangement may exist. A fragment that is no step's reactant has seldom had such a start.", "Of 161 random states and tops on covered faces, a search twice as long from another seed found one lower by over 0.1 eV for 29 (18%), by 1.12 eV at most, and only a higher one for 25. It found one for 1 of the 2 that had none.", "In 14 random cases with no spin in the narrower cells, VASP's r²SCAN+rVV10 gave the saddles' heights over their two ends within 0.008 eV of this program's on average (1.0% of their mean size), and 0.04 eV at worst."], "search": "The learned potential PET-MAD relaxed 64 starts, and then 32 changes to the lowest. Another learned potential relaxed the lowest again. DFT relaxed 5 of the proposed structures.", "reaction": "HCOOH(g) → HCOOH*", "its_energy_eV": {"covered": {"rev-vdW-DF2": -1.28, "r²SCAN+rVV10": -1.53, "optB88-vdW": -1.29, "RPBE": -0.38, "range": "1.15 eV, 103% of their mean size (0.25 eV without RPBE)", "signs": "agree"}, "clean": {"rev-vdW-DF2": -1.31, "r²SCAN+rVV10": -1.6, "optB88-vdW": -1.29, "RPBE": -0.52}}, "rise_from_the_clean_face_eV": {"rev-vdW-DF2": 0.03, "r²SCAN+rVV10": 0.07, "optB88-vdW": 0.0, "RPBE": 0.14, "range": "0.14 eV, of values near zero (0.07 eV without RPBE)", "signs": "too near zero to tell"}, "in_rev-vdW-DF2": {"bonded": "O to 1 Ru (×2); C to 1 Ru", "bonded_on_the_clean_face": "O to 1 Ru (×2); C to 1 Ru", "bonds_to_the_slab_Å": {"O1–Ru(s)": [2.01], "C2–Ru(s)": [2.11], "O4–Ru(s)": [2.3]}, "own_bonds_Å": {"O1–C2": 1.33, "C2–H3": 1.1, "C2–O4": 1.44, "O4–H5": 0.99}, "bader_charge_e": -0.54, "bader_charges_e": {"O1": -1.06, "C2": 0.91, "H3": 0.06, "O4": -1.01, "H5": 0.56}, "work_function_eV": {"the_layer_alone": 4.16, "with_it": 4.25}, "wavenumbers_cm-1": "67 108 144 220 388 449 489 583 804 990 1083 1204 1290 2919 3441", "to_the_nearest_spectators_Å": ["O1–H(l) 2.75", "C2–H(l) 3.08", "O1–H(l) 3.42"], "structure_Å": "O1 0.00 0.00 1.95; C2 0.00 1.33 1.91; H3 0.68 1.84 2.61; O4 -1.28 1.97 2.00; H5 -1.97 1.34 1.68; Ru(s) 0.10 -0.46 -0.01; Ru(s) -0.14 2.28 0.03; H(l) 1.63 -2.20 2.26; H(l) 2.94 1.32 0.98; H(l) -2.39 -2.41 1.49"}, "doubts": ["Some of these results are doubtful; see the notes after them."], "notes_on_the_results": {"doubts": ["In rev-vdW-DF2 1 of 5 starts of HCOOH* didn't stay as they were. The lowest of those became COOH* + H*, 0.45 eV above the given state, which may be short-lived.", "In rev-vdW-DF2 1 of 5 starts of HCOOH* on the clean face didn't stay as they were. The lowest of those became COOH* + H*, 0.36 eV below the given state, which may be short-lived."]}, "run_times": ["a search for a fragment's layers with the learned potential PET-MAD (160 atoms): 4,257 s on 16 vCPUs (AMD EPYC).", "anneals by molecular dynamics, and relaxations with a learned potential, and not DFT (110 atoms): 30 s on one shared H100.", "relaxations with a learned potential, and not DFT, 2 runs (110 to 115 atoms): 2 s each on one shared H100.", "rev-vdW-DF2 relaxation of a slab in our DFT code, 10 runs (110 to 115 atoms): 142 to 637 s each on 16 vCPUs (AMD EPYC, Intel Xeon).", "rev-vdW-DF2 single point on a slab in our DFT code, with a search for lower electronic states, 5 runs (110 to 115 atoms): 47 to 992 s each on 16 vCPUs (AMD EPYC, Intel Xeon).", "a search for a fragment's poses with the learned potential PET-MAD (85 atoms): 499 s on 16 vCPUs (AMD EPYC).", "a search for a fragment's poses among spectators with the learned potential PET-MAD (115 atoms): 485 s on 16 vCPUs (AMD EPYC).", "r²SCAN+rVV10 single point on a slab in our DFT code, with a search for lower electronic states, 3 runs (110 to 115 atoms): 248 to 594 s each on 16 vCPUs (AMD EPYC, Intel Xeon).", "optB88-vdW single point on a slab in our DFT code, with a search for lower electronic states, 3 runs (110 to 115 atoms): 73 to 83 s each on 16 vCPUs (AMD EPYC, Intel Xeon).", "RPBE single point on a slab in our DFT code, with a search for lower electronic states, 3 runs (110 to 115 atoms): 45 to 139 s each on 16 vCPUs (AMD EPYC).", "rev-vdW-DF2 force constants of an adsorbate by finite differences in our DFT code (115 atoms): 2,204 s on 16 vCPUs (Intel Xeon)."]}